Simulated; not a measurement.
{"formula": "HoCoC", "space_group": "P4_2/mmc", "property": "Bader charges", "method": {"name": "r²SCAN, with Bader's analysis of the density", "program": "our DFT code", "known_error": "In our tests on ten compounds of lanthanides with 4f in the core, our DFT code's charge on the lanthanide was 0.03 to 0.08 e higher than VASP's, and no other element's differed by more."}, "notes": ["A Bader charge is not an oxidation state: in a salt it's usually smaller, and in an alloy it also counts how the atoms share the space.", "Our own script averages the atoms' charges, and gives any maximum of the density on a bond between two like atoms of a non-metal or metalloid to those atoms.", "Electrons between the atoms, as in an electride, count as an atom's unless the density has a maximum there.", "The remaining notes are on the crystal's structure and ground state.", "Ho is calculated as trivalent, with its 4f electrons held in the core, so their moment and levels are left out. Its PAW file is pslibrary's, regenerated with an added f projector that was set by agreement with VASP.", "r²SCAN can give a metal moments that are too large, or that the real one lacks, and can choose the wrong order."], "structure": {"cell": {"a": 3.619, "c": 6.843}, "sites": [["Ho", "2e", 0, 0, 0.25], ["Co", "2b", 0.5, 0.5, 0], ["C", "2c", 0, 0.5, 0]], "relaxed_in": "r²SCAN", "starting_structure": "a calculated one from the Materials Project"}, "values": {"mean_charges_e": {"Ho": 1.73, "Co": -0.06, "C": -1.66}, "mean_basin_volumes_Å3": {"Ho": 15.0, "Co": 16.5, "C": 13.3}}, "ground_state": {"method": "r²SCAN", "program": "our DFT code", "energy_above_hull_meV_per_atom": 0, "magnetic_order_without_4f_moments": "antiferromagnetic"}, "run_times": {"this_property": ["Our DFT code, r²SCAN single point with Bader charges (24 atoms, 245 k-points, spin-polarised): 35 s on 16 vCPUs (AMD EPYC)."]}}